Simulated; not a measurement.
{"series": "The ions of NbF4X, in the gas", "what_changes": "the ligand X", "about": "These values are gathered from the members' own records, and the series may have further members that aren't given here. A pair of members is compared in the methods that have both. The methods disagree on it if two put it in opposite orders, each by more than any stated margin, and it's otherwise too close to tell if one is within that margin. Signs are counted likewise. A percentage is null where the mean size is within the margin. Agreement between methods doesn't show that they're right.", "quantities": [{"quantity": "the vertical ionisation energy, in eV", "methods_and_checks": ["Single points in PySCF, in a triple-zeta basis with diffuse functions (quadruple zeta for CCSD(T)), on ωB97X-D3(BJ) structures, with a shared spin–orbit shift and, unless the value is vertical, zero-point energy. A member may never have been made. The check that follows covers only the members that are marked as within it. On 24 measured vertical ionisation energies of transition metals' compounds (d⁰ and d¹⁰ halides and oxides, metallocenes and two carbonyls), ωB97M-V is off by a mean of 0.22 eV (2.3%), which passes the limit of 5% that was set beforehand, as do its trends."], "members": [{"member": "NbEtF4 (X = Et)", "ωB97M-V": 10.75, "PBE0-D3(BJ)": 10.6, "r²SCAN-D4": 10.34, "B2GP-PLYP-D3(BJ)": 10.71, "CCSD(T)": 10.83}, {"member": "Nb(iPr)F4 (X = iPr, isopropyl)", "ωB97M-V": 10.23, "PBE0-D3(BJ)": 10.08, "r²SCAN-D4": 9.83, "B2GP-PLYP-D3(BJ)": 10.21}, {"member": "Nb(tBu)F4 (X = tBu, tert-butyl)", "ωB97M-V": 9.98, "PBE0-D3(BJ)": 9.82, "r²SCAN-D4": 9.58, "B2GP-PLYP-D3(BJ)": 9.98}, {"member": "Nb(vinyl)F4 (X = vinyl, vinyl)", "ωB97M-V": 11.04, "PBE0-D3(BJ)": 11.03, "r²SCAN-D4": 10.93, "B2GP-PLYP-D3(BJ)": 11.1, "CCSD(T)": 11.28}, {"member": "NbPhF4 (X = Ph)", "ωB97M-V": 9.67, "PBE0-D3(BJ)": 9.65, "r²SCAN-D4": 9.6, "B2GP-PLYP-D3(BJ)": 9.76}, {"member": "Nb(SiH3)F4 (X = SiH3, silyl)", "ωB97M-V": 10.38, "PBE0-D3(BJ)": 10.22, "r²SCAN-D4": 10.03, "B2GP-PLYP-D3(BJ)": 10.29, "CCSD(T)": 10.4}, {"member": "Nb(SiMe3)F4 (X = SiMe3, trimethylsilyl)", "ωB97M-V": 9.29, "PBE0-D3(BJ)": 9.11, "r²SCAN-D4": 8.88, "B2GP-PLYP-D3(BJ)": 9.26}, {"member": "NbF5 (X = F)", "ωB97M-V": 15.08, "PBE0-D3(BJ)": 14.58, "r²SCAN-D4": 13.97, "B2GP-PLYP-D3(BJ)": 15.28, "CCSD(T)": 15.27}, {"member": "NbF4Cl (X = Cl)", "ωB97M-V": 13.01, "PBE0-D3(BJ)": 12.89, "r²SCAN-D4": 12.69, "B2GP-PLYP-D3(BJ)": 12.97, "CCSD(T)": 13.04}, {"member": "NbF4(NCO) (X = NCO, isocyanato)", "ωB97M-V": 12.26, "PBE0-D3(BJ)": 12.17, "r²SCAN-D4": 11.95, "B2GP-PLYP-D3(BJ)": 12.38, "CCSD(T)": 12.31}, {"member": "NbF4(NHMe) (X = NHMe, methylamido)", "ωB97M-V": 10.38, "PBE0-D3(BJ)": 10.24, "r²SCAN-D4": 10.07, "B2GP-PLYP-D3(BJ)": 10.43, "CCSD(T)": 10.53}, {"member": "NbF4(NHtBu) (X = NHtBu, tert-butylamido)", "ωB97M-V": 10.11, "PBE0-D3(BJ)": 9.91, "r²SCAN-D4": 9.73, "B2GP-PLYP-D3(BJ)": 10.16}, {"member": "NbF4(NEtMe) (X = NEtMe, ethylmethylamido)", "ωB97M-V": 9.94, "PBE0-D3(BJ)": 9.8, "r²SCAN-D4": 9.6, "B2GP-PLYP-D3(BJ)": 10.02}, {"member": "NbF4(OiPr) (X = OiPr, isopropoxo)", "note": "In B2GP-PLYP-D3(BJ), NbF4(OiPr)⁺ at the neutral's structure slid away from the electronic state that it started in.", "ωB97M-V": 11.81, "PBE0-D3(BJ)": 11.56, "r²SCAN-D4": 11.22, "B2GP-PLYP-D3(BJ)": 12.01}, {"member": "NbF4(OtBu) (X = OtBu, tert-butoxo)", "note": "In B2GP-PLYP-D3(BJ), NbF4(OtBu)⁺ at the neutral's structure slid away from the electronic state that it started in.", "ωB97M-V": 11.66, "PBE0-D3(BJ)": 11.39, "r²SCAN-D4": 11.07, "B2GP-PLYP-D3(BJ)": 11.79}], "agreement": {"margin": 0.05, "all methods": {"on_each_member's_sign": {"agree": 15, "disagree": 0}, "on_each_pair's_order": {"agree": 100, "disagree": 0, "too_close_to_tell": 5}}, "PBE0-D3(BJ) against ωB97M-V": {"on_each_member's_sign": {"agree": 15, "disagree": 0}, "on_each_pair's_order": {"agree": 103, "disagree": 0, "too_close_to_tell": 2}, "mean_difference": -0.169, "mean_absolute_difference_as_percent_of_the_mean_size": 1.5, "mean_absolute_difference_in_changes_between_members_as_percent_of_their_mean_size": 7.2}, "r²SCAN-D4 against ωB97M-V": {"on_each_member's_sign": {"agree": 15, "disagree": 0}, "on_each_pair's_order": {"agree": 101, "disagree": 0, "too_close_to_tell": 4}, "mean_difference": -0.407, "mean_absolute_difference_as_percent_of_the_mean_size": 3.7, "mean_absolute_difference_in_changes_between_members_as_percent_of_their_mean_size": 14.4}, "B2GP-PLYP-D3(BJ) against ωB97M-V": {"on_each_member's_sign": {"agree": 15, "disagree": 0}, "on_each_pair's_order": {"agree": 102, "disagree": 0, "too_close_to_tell": 3}, "mean_difference": 0.0507, "mean_absolute_difference_as_percent_of_the_mean_size": 0.7, "mean_absolute_difference_in_changes_between_members_as_percent_of_their_mean_size": 6.3}, "CCSD(T) against ωB97M-V": {"on_each_member's_sign": {"agree": 7, "disagree": 0}, "on_each_pair's_order": {"agree": 20, "disagree": 0, "too_close_to_tell": 1}, "mean_difference": 0.109, "mean_absolute_difference_as_percent_of_the_mean_size": 0.9, "mean_absolute_difference_in_changes_between_members_as_percent_of_their_mean_size": 5.2}}}, {"quantity": "the adiabatic ionisation energy, in eV", "methods_and_checks": ["Single points in PySCF, in a triple-zeta basis with diffuse functions (quadruple zeta for CCSD(T)), on ωB97X-D3(BJ) structures, with a shared spin–orbit shift and, unless the value is vertical, zero-point energy. A member may never have been made. Each ion has the lowest form that any start reached. Other isomers weren't searched for, and may lie lower. The check that follows covers only the members that are marked as within it. On 23 measured adiabatic ionisation energies of transition metals' compounds (small oxides, carbonyls, Cp compounds and three monofluorides), ωB97M-V is off by a mean of 0.22 eV (2.9%), which passes the limit of 5% that was set beforehand, as do its trends."], "members": [{"member": "NbEtF4 (X = Et)", "ωB97M-V": 9.34, "PBE0-D3(BJ)": 9.21, "r²SCAN-D4": 9.06, "B2GP-PLYP-D3(BJ)": 9.32, "CCSD(T)": 9.41}, {"member": "Nb(iPr)F4 (X = iPr, isopropyl)", "ωB97M-V": 8.99, "PBE0-D3(BJ)": 8.85, "r²SCAN-D4": 8.7, "B2GP-PLYP-D3(BJ)": 9.0}, {"member": "Nb(tBu)F4 (X = tBu, tert-butyl)", "note": "In ωB97M-V the form found of Nb(tBu)F4⁺ lies 0.12 eV above NbF4 and tBu⁺, so it's at best metastable, and a loose complex of those would be lower.", "ωB97M-V": 8.7, "PBE0-D3(BJ)": 8.55, "r²SCAN-D4": 8.4, "B2GP-PLYP-D3(BJ)": 8.72}, {"member": "Nb(vinyl)F4 (X = vinyl, vinyl)", "ωB97M-V": 9.74, "PBE0-D3(BJ)": 9.64, "r²SCAN-D4": 9.51, "B2GP-PLYP-D3(BJ)": 9.78, "CCSD(T)": 9.85}, {"member": "NbPhF4 (X = Ph)", "ωB97M-V": 9.23, "PBE0-D3(BJ)": 9.22, "r²SCAN-D4": 9.18, "B2GP-PLYP-D3(BJ)": 9.34}, {"member": "Nb(SiH3)F4 (X = SiH3, silyl)", "note": "Nb(SiH3)F4⁺ has 1 new Si–F contact at a bonding distance (1.75 Å). So this value isn't comparable with an intact ion's.", "ωB97M-V": 7.76, "PBE0-D3(BJ)": 7.96, "r²SCAN-D4": 8.06, "B2GP-PLYP-D3(BJ)": 7.85, "CCSD(T)": 7.86}, {"member": "Nb(SiMe3)F4 (X = SiMe3, trimethylsilyl)", "note": "Nb(SiMe3)F4⁺ has 1 new Si–F contact at a bonding distance (1.83 Å). So this value isn't comparable with an intact ion's.", "ωB97M-V": 6.96, "PBE0-D3(BJ)": 7.13, "r²SCAN-D4": 7.25, "B2GP-PLYP-D3(BJ)": 7.14}, {"member": "NbF5 (X = F)", "ωB97M-V": 13.22, "PBE0-D3(BJ)": 13.14, "r²SCAN-D4": 13.21, "B2GP-PLYP-D3(BJ)": 13.23, "CCSD(T)": 13.28}, {"member": "NbF4Cl (X = Cl)", "ωB97M-V": 11.22, "PBE0-D3(BJ)": 11.22, "r²SCAN-D4": 11.26, "B2GP-PLYP-D3(BJ)": 11.22, "CCSD(T)": 11.25}, {"member": "NbF4(NCO) (X = NCO, isocyanato)", "ωB97M-V": 10.73, "PBE0-D3(BJ)": 10.75, "r²SCAN-D4": 10.68, "B2GP-PLYP-D3(BJ)": 10.89, "CCSD(T)": 10.8}, {"member": "NbF4(NHMe) (X = NHMe, methylamido)", "note": "In ωB97M-V the form found of NbF4(NHMe)⁺ lies 0.08 eV above NbF4 and NHMe⁺ (rearranged), so it's at best metastable, and a loose complex of those would be lower.", "ωB97M-V": 9.26, "PBE0-D3(BJ)": 9.16, "r²SCAN-D4": 9.05, "B2GP-PLYP-D3(BJ)": 9.32, "CCSD(T)": 9.39}, {"member": "NbF4(NHtBu) (X = NHtBu, tert-butylamido)", "note": "In ωB97M-V the form found of NbF4(NHtBu)⁺ lies 0.83 eV above NbF4 and NHtBu⁺ (rearranged), so it's at best metastable, and a loose complex of those would be lower.", "ωB97M-V": 9.01, "PBE0-D3(BJ)": 8.87, "r²SCAN-D4": 8.77, "B2GP-PLYP-D3(BJ)": 9.08}, {"member": "NbF4(NEtMe) (X = NEtMe, ethylmethylamido)", "note": "In ωB97M-V the form found of NbF4(NEtMe)⁺ lies 0.56 eV above NbF4 and NEtMe⁺ (rearranged), so it's at best metastable, and a loose complex of those would be lower.", "ωB97M-V": 8.73, "PBE0-D3(BJ)": 8.6, "r²SCAN-D4": 8.47, "B2GP-PLYP-D3(BJ)": 8.82}, {"member": "NbF4(OiPr) (X = OiPr, isopropoxo)", "note": "In ωB97M-V the form found of NbF4(OiPr)⁺ lies 0.63 eV above NbF4 and OiPr⁺ (rearranged), so it's at best metastable, and a loose complex of those would be lower.", "ωB97M-V": 10.15, "PBE0-D3(BJ)": 10.01, "r²SCAN-D4": 9.87, "B2GP-PLYP-D3(BJ)": 10.3}, {"member": "NbF4(OtBu) (X = OtBu, tert-butoxo)", "note": "NbF4(OtBu)⁺ has 1 stretched or broken Nb–O bond (4.00 Å), 1 stretched or broken C–C bond (2.40 Å) and 1 new C–O contact at a bonding distance (1.46 Å). Without the long bonds, its pieces are NbF4 (Hirshfeld charge +0.07) and C4H9O (Hirshfeld charge +0.93). So this value isn't comparable with an intact ion's.", "ωB97M-V": 9.56, "PBE0-D3(BJ)": 9.6, "r²SCAN-D4": 9.77, "B2GP-PLYP-D3(BJ)": 9.81}], "agreement": {"margin": 0.05, "all methods": {"on_each_member's_sign": {"agree": 15, "disagree": 0}, "on_each_pair's_order": {"agree": 99, "disagree": 2, "too_close_to_tell": 4}}, "PBE0-D3(BJ) against ωB97M-V": {"on_each_member's_sign": {"agree": 15, "disagree": 0}, "on_each_pair's_order": {"agree": 99, "disagree": 0, "too_close_to_tell": 6}, "mean_difference": -0.046, "mean_absolute_difference_as_percent_of_the_mean_size": 1.1, "mean_absolute_difference_in_changes_between_members_as_percent_of_their_mean_size": 7.8}, "r²SCAN-D4 against ωB97M-V": {"on_each_member's_sign": {"agree": 15, "disagree": 0}, "on_each_pair's_order": {"agree": 99, "disagree": 2, "too_close_to_tell": 4}, "mean_difference": -0.0907, "mean_absolute_difference_as_percent_of_the_mean_size": 2.1, "mean_absolute_difference_in_changes_between_members_as_percent_of_their_mean_size": 15.2}, "B2GP-PLYP-D3(BJ) against ωB97M-V": {"on_each_member's_sign": {"agree": 15, "disagree": 0}, "on_each_pair's_order": {"agree": 99, "disagree": 0, "too_close_to_tell": 6}, "mean_difference": 0.0813, "mean_absolute_difference_as_percent_of_the_mean_size": 0.9, "mean_absolute_difference_in_changes_between_members_as_percent_of_their_mean_size": 5.6}, "CCSD(T) against ωB97M-V": {"on_each_member's_sign": {"agree": 7, "disagree": 0}, "on_each_pair's_order": {"agree": 20, "disagree": 0, "too_close_to_tell": 1}, "mean_difference": 0.0814, "mean_absolute_difference_as_percent_of_the_mean_size": 0.8, "mean_absolute_difference_in_changes_between_members_as_percent_of_their_mean_size": 2.0}}}, {"quantity": "the adiabatic electron affinity, in eV", "methods_and_checks": ["Single points in PySCF, in a triple-zeta basis with diffuse functions (quadruple zeta for CCSD(T)), on ωB97X-D3(BJ) structures, with a shared spin–orbit shift and, unless the value is vertical, zero-point energy. A member may never have been made. Each ion has the lowest form that any start reached. Other isomers weren't searched for, and may lie lower. The check that follows covers only the members that are marked as within it. On 36 measured adiabatic electron affinities of transition metals' compounds (mostly oxides and carbonyls, with only two halides), ωB97M-V is off by a mean of 0.20 eV (9.8%), which passes the limit of 12% that was set beforehand, as do its trends."], "members": [{"member": "NbEtF4 (X = Et)", "ωB97M-V": 1.71, "PBE0-D3(BJ)": 1.56, "r²SCAN-D4": 1.36, "B2GP-PLYP-D3(BJ)": 1.6, "CCSD(T)": 1.66}, {"member": "Nb(iPr)F4 (X = iPr, isopropyl)", "ωB97M-V": 1.67, "PBE0-D3(BJ)": 1.51, "r²SCAN-D4": 1.32, "B2GP-PLYP-D3(BJ)": 1.55}, {"member": "Nb(tBu)F4 (X = tBu, tert-butyl)", "ωB97M-V": 1.73, "PBE0-D3(BJ)": 1.58, "r²SCAN-D4": 1.38, "B2GP-PLYP-D3(BJ)": 1.6}, {"member": "Nb(vinyl)F4 (X = vinyl, vinyl)", "ωB97M-V": 1.84, "PBE0-D3(BJ)": 1.72, "r²SCAN-D4": 1.56, "B2GP-PLYP-D3(BJ)": 1.72, "CCSD(T)": 1.79}, {"member": "NbPhF4 (X = Ph)", "ωB97M-V": 1.96, "PBE0-D3(BJ)": 1.79, "r²SCAN-D4": 1.57, "B2GP-PLYP-D3(BJ)": 1.81}, {"member": "Nb(SiH3)F4 (X = SiH3, silyl)", "ωB97M-V": 2.18, "PBE0-D3(BJ)": 2.06, "r²SCAN-D4": 1.9, "B2GP-PLYP-D3(BJ)": 2.05, "CCSD(T)": 2.12}, {"member": "Nb(SiMe3)F4 (X = SiMe3, trimethylsilyl)", "ωB97M-V": 1.83, "PBE0-D3(BJ)": 1.71, "r²SCAN-D4": 1.56, "B2GP-PLYP-D3(BJ)": 1.73}, {"member": "NbF5 (X = F)", "ωB97M-V": 1.96, "PBE0-D3(BJ)": 1.8, "r²SCAN-D4": 1.54, "B2GP-PLYP-D3(BJ)": 1.85, "CCSD(T)": 1.9}, {"member": "NbF4Cl (X = Cl)", "ωB97M-V": 2.47, "PBE0-D3(BJ)": 2.3, "r²SCAN-D4": 2.04, "B2GP-PLYP-D3(BJ)": 2.31, "CCSD(T)": 2.38}, {"member": "NbF4(NCO) (X = NCO, isocyanato)", "ωB97M-V": 2.45, "PBE0-D3(BJ)": 2.28, "r²SCAN-D4": 2.04, "B2GP-PLYP-D3(BJ)": 2.32, "CCSD(T)": 2.41}, {"member": "NbF4(NHMe) (X = NHMe, methylamido)", "ωB97M-V": 1.68, "PBE0-D3(BJ)": 1.55, "r²SCAN-D4": 1.34, "B2GP-PLYP-D3(BJ)": 1.54, "CCSD(T)": 1.61}, {"member": "NbF4(NHtBu) (X = NHtBu, tert-butylamido)", "ωB97M-V": 1.75, "PBE0-D3(BJ)": 1.61, "r²SCAN-D4": 1.42, "B2GP-PLYP-D3(BJ)": 1.6}, {"member": "NbF4(NEtMe) (X = NEtMe, ethylmethylamido)", "ωB97M-V": 1.69, "PBE0-D3(BJ)": 1.53, "r²SCAN-D4": 1.32, "B2GP-PLYP-D3(BJ)": 1.53}, {"member": "NbF4(OiPr) (X = OiPr, isopropoxo)", "ωB97M-V": 1.57, "PBE0-D3(BJ)": 1.41, "r²SCAN-D4": 1.21, "B2GP-PLYP-D3(BJ)": 1.41}, {"member": "NbF4(OtBu) (X = OtBu, tert-butoxo)", "ωB97M-V": 1.51, "PBE0-D3(BJ)": 1.34, "r²SCAN-D4": 1.14, "B2GP-PLYP-D3(BJ)": 1.34}], "agreement": {"margin": 0.05, "all methods": {"on_each_member's_sign": {"agree": 15, "disagree": 0}, "on_each_pair's_order": {"agree": 85, "disagree": 0, "too_close_to_tell": 20}}, "PBE0-D3(BJ) against ωB97M-V": {"on_each_member's_sign": {"agree": 15, "disagree": 0}, "on_each_pair's_order": {"agree": 91, "disagree": 0, "too_close_to_tell": 14}, "mean_difference": -0.15, "mean_absolute_difference_as_percent_of_the_mean_size": 8.0, "mean_absolute_difference_in_changes_between_members_as_percent_of_their_mean_size": 6.8}, "r²SCAN-D4 against ωB97M-V": {"on_each_member's_sign": {"agree": 15, "disagree": 0}, "on_each_pair's_order": {"agree": 87, "disagree": 0, "too_close_to_tell": 18}, "mean_difference": -0.353, "mean_absolute_difference_as_percent_of_the_mean_size": 18.9, "mean_absolute_difference_in_changes_between_members_as_percent_of_their_mean_size": 17.8}, "B2GP-PLYP-D3(BJ) against ωB97M-V": {"on_each_member's_sign": {"agree": 15, "disagree": 0}, "on_each_pair's_order": {"agree": 89, "disagree": 0, "too_close_to_tell": 16}, "mean_difference": -0.136, "mean_absolute_difference_as_percent_of_the_mean_size": 7.3, "mean_absolute_difference_in_changes_between_members_as_percent_of_their_mean_size": 8.0}, "CCSD(T) against ωB97M-V": {"on_each_member's_sign": {"agree": 7, "disagree": 0}, "on_each_pair's_order": {"agree": 19, "disagree": 0, "too_close_to_tell": 2}, "mean_difference": -0.06, "mean_absolute_difference_as_percent_of_the_mean_size": 2.9, "mean_absolute_difference_in_changes_between_members_as_percent_of_their_mean_size": 4.8}}}, {"quantity": "the peak of the total cross section for ionisation by electrons, in Å²", "methods_and_checks": ["The binary-encounter-Bethe (BEB) model, on PySCF's Hartree–Fock orbitals with its threshold moved to DFT's ionisation energy, or on G₀W₀'s levels from ωB97X-D3(BJ). Both have core potentials beyond Ne. On 1 measured peak cross section of a transition metal's compound, BEB on Hartree–Fock's levels is off by 0.30 Å² (2.0%), but that is too few to judge."], "members": [{"member": "NbEtF4 (X = Et)", "BEB on Hartree–Fock's levels": 11.9, "BEB on G₀W₀'s levels": 14.2}, {"member": "Nb(iPr)F4 (X = iPr, isopropyl)", "BEB on Hartree–Fock's levels": 14.2, "BEB on G₀W₀'s levels": 16.9}, {"member": "Nb(tBu)F4 (X = tBu, tert-butyl)", "BEB on Hartree–Fock's levels": 16.5, "BEB on G₀W₀'s levels": 19.6}, {"member": "Nb(vinyl)F4 (X = vinyl, vinyl)", "BEB on Hartree–Fock's levels": 11.1, "BEB on G₀W₀'s levels": 13.5}, {"member": "NbPhF4 (X = Ph)", "BEB on Hartree–Fock's levels": 18.1, "BEB on G₀W₀'s levels": 21.8}, {"member": "Nb(SiH3)F4 (X = SiH3, silyl)", "BEB on Hartree–Fock's levels": 10.8, "BEB on G₀W₀'s levels": 12.9}, {"member": "Nb(SiMe3)F4 (X = SiMe3, trimethylsilyl)", "BEB on Hartree–Fock's levels": 18.1, "BEB on G₀W₀'s levels": 21.2}, {"member": "NbF5 (X = F)", "BEB on Hartree–Fock's levels": 7.94, "BEB on G₀W₀'s levels": 9.51}, {"member": "NbF4Cl (X = Cl)", "BEB on Hartree–Fock's levels": 9.35, "BEB on G₀W₀'s levels": 11.4}, {"member": "NbF4(NCO) (X = NCO, isocyanato)", "BEB on Hartree–Fock's levels": 10.4, "BEB on G₀W₀'s levels": 12.8}, {"member": "NbF4(NHMe) (X = NHMe, methylamido)", "BEB on Hartree–Fock's levels": 11.4, "BEB on G₀W₀'s levels": 13.8}, {"member": "NbF4(NHtBu) (X = NHtBu, tert-butylamido)", "BEB on Hartree–Fock's levels": 18.3, "BEB on G₀W₀'s levels": 21.6}, {"member": "NbF4(NEtMe) (X = NEtMe, ethylmethylamido)", "BEB on Hartree–Fock's levels": 15.9, "BEB on G₀W₀'s levels": 19.0}, {"member": "NbF4(OiPr) (X = OiPr, isopropoxo)", "BEB on Hartree–Fock's levels": 15.1, "BEB on G₀W₀'s levels": 18.0}, {"member": "NbF4(OtBu) (X = OtBu, tert-butoxo)", "BEB on Hartree–Fock's levels": 17.5, "BEB on G₀W₀'s levels": 20.6}], "agreement": {"BEB on G₀W₀'s levels against BEB on Hartree–Fock's levels": {"on_each_member's_sign": {"agree": 15, "disagree": 0}, "on_each_pair's_order": {"agree": 103, "disagree": 1, "too_close_to_tell": 1}, "mean_difference": 2.68, "mean_absolute_difference_as_percent_of_the_mean_size": 19.5, "mean_absolute_difference_in_changes_between_members_as_percent_of_their_mean_size": 15.8}}}, {"quantity": "the mean static electronic polarisability, in Å³", "methods_and_checks": ["ωB97M-V without its VV10 term, in PySCF, with all electrons in x2c-TZVPPall and diffuse functions. The polarisability is the electronic part alone, from the dipole in small static fields. The check that follows covers only the members that are marked as within it. On 16 measured polarisabilities (of hydrides, halides, three metallocenes and OsO4), ωB97M-V is off by a mean of 0.31 Å³ (3.6%), which passes the limit of 6% that was set beforehand, as do its trends."], "members": [{"member": "NbEtF4 (X = Et)", "ωB97M-V": 10.1}, {"member": "Nb(iPr)F4 (X = iPr, isopropyl)", "ωB97M-V": 12.0}, {"member": "Nb(tBu)F4 (X = tBu, tert-butyl)", "ωB97M-V": 13.9}, {"member": "Nb(vinyl)F4 (X = vinyl, vinyl)", "ωB97M-V": 10.1}, {"member": "NbPhF4 (X = Ph)", "ωB97M-V": 17.0}, {"member": "Nb(SiH3)F4 (X = SiH3, silyl)", "ωB97M-V": 11.2}, {"member": "Nb(SiMe3)F4 (X = SiMe3, trimethylsilyl)", "ωB97M-V": 16.4}, {"member": "NbF5 (X = F)", "ωB97M-V": 6.06}, {"member": "NbF4Cl (X = Cl)", "ωB97M-V": 8.26}, {"member": "NbF4(NCO) (X = NCO, isocyanato)", "ωB97M-V": 9.73}, {"member": "NbF4(NHMe) (X = NHMe, methylamido)", "ωB97M-V": 9.46}, {"member": "NbF4(NHtBu) (X = NHtBu, tert-butylamido)", "ωB97M-V": 14.9}, {"member": "NbF4(NEtMe) (X = NEtMe, ethylmethylamido)", "ωB97M-V": 13.1}, {"member": "NbF4(OiPr) (X = OiPr, isopropoxo)", "ωB97M-V": 12.3}, {"member": "NbF4(OtBu) (X = OtBu, tert-butoxo)", "ωB97M-V": 14.2}]}]}